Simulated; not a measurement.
{"formula": "LaNi2", "space_group": "C2/m", "property": "relaxed structure and formation energy", "method": {"name": "r²SCAN", "program": "dft", "known_error": "On alloys and other crystals with few anions or none in our tests, it missed measured formation enthalpies by 0.05 eV per atom and volumes by 1.5% on average. Its competing phases and elements may have used any of our builds. Put on one zero, their energies agreed within 0.13 meV per atom in nine of ten, but about one magnetic run in fifty ended in another state."}, "notes": ["A learned potential took the relaxation's first steps, and DFT finished it. No distortion of lower symmetry was looked for, except any that an order of spins or orbitals brings, so the crystal may be unstable against one.", "The hull is built from a list of measured and predicted phases of these elements, in the same method. Most of those were relaxed by a learned potential and then loosely by DFT, which in a few left the potential's cell as it was.", "In our tests the cohesive energies of 22 transition metals missed by 0.4 eV per atom on average, and a compound carries its elements' errors in proportion.", "The states at the Fermi level are averaged over about 0.1 eV.", "A label such as Ni1 counts that element's sites, in the structure's order.", "The formation energy is relative to double hcp La and ferromagnetic fcc Ni."], "structure": {"cell": {"a": 10.26, "b": 4.055, "c": 5.597, "beta": 107.45}, "sites": [["La", "4i", 0.1034, 0, 0.3012], ["Ni", "4i", 0.2169, 0, 0.8929], ["Ni", "4i", 0.3936, 0, 0.2988]], "relaxed_in": "r²SCAN", "before_relaxation": {"source": "a calculated one from the Alexandria database", "space_group": "C2/m", "cell": {"a": 10.405, "b": 4.078, "c": 5.554, "beta": 106.79}, "sites": [["La", "4i", 0.1054, 0, 0.3006], ["Ni", "4i", 0.2182, 0, 0.8869], ["Ni", "4i", 0.3972, 0, 0.2983]]}}, "values": {"formation_energy_eV_per_atom": -0.238, "energy_above_hull_meV_per_atom": 38, "cohesive_energy_eV_per_atom": 4.65, "band_gap_eV": 0.0, "states_at_fermi_level_per_eV_per_atom": 0.8, "unenhanced_sommerfeld_coefficient_mJ_per_K2_per_mol_of_atoms": 1.87, "density_g_per_cm3": 7.66, "volume_Å3_per_atom": 18.51, "magnetic_order": "none", "dimensions_of_bonding": 3, "is_polar": false, "nearest_neighbours_Å": {"Ni–Ni": 2.35, "La–Ni": 2.86}, "neighbours": {"La": "10 Ni at 2.86 to 3.16 Å and 4 La (1 at 3.40, 1 at 3.51 and 2 at 3.75 Å)", "Ni1": "5 Ni (2 at 2.35, 2 at 2.41 and 1 at 2.44 Å) and 5 La (1 at 2.86, 3 at 3.14 and 1 at 3.16 Å)", "Ni2": "4 Ni (2 at 2.41, 1 at 2.44 and 1 at 2.62 Å) and 5 La (2 at 2.95, 1 at 2.98 and 2 at 3.01 Å)"}, "lowest_mixture_of_other_formulas": [{"formula": "La7Ni16", "space_group": "I-42m", "share_of_atoms": 0.852, "formation_energy_eV_per_atom": -0.278, "structure_is_from": "the Materials Project"}, {"formula": "LaNi", "space_group": "Cmcm", "share_of_atoms": 0.148, "formation_energy_eV_per_atom": -0.264, "structure_is_from": "the Materials Project"}], "energy_above_that_mixture_meV_per_atom": 38}, "measured": ["Measured on LaNi2 (phase not stated): Sommerfeld coefficient 4.173 mJ/(K²·mol of atoms) (low-temperature heat capacity).", "Measured on LaNi2 (phase not stated): band gap 0 eV (a metal, no gap).", "Measured on LaNi2 (phase not stated): formation enthalpy -59.9 kJ/mol, or -0.207 eV/atom.", "Measured on LaNi2 (phase not stated): formation enthalpy -59.9 kJ/mol.", "Measured on LaNi2 (Fd-3m): volume 15.86 Å³/atom (diffraction)."], "notes_on_the_results": {"notes": ["Another structure of this formula, one from the Materials Project in space group Fd-3m, lies 14 meV per atom below the crystal. That structure has a formation energy of −0.252 eV per atom and 16.3 Å³ per atom, and is listed with 6 atoms in its primitive cell. On its own mesh of k-points, that structure's gap is zero in r²SCAN. The Materials Project or the COD lists a sample in that space group.", "No lower state came from starting with parallel or opposed spins."]}, "run_times": {"relaxation_and_ground_state": ["The learned potential PET-OMat, first guess at the structure, which DFT may not use (6 atoms): 11 s on 4 vCPUs (AMD EPYC).", "r²SCAN single point, 10 runs (6 atoms): from 16 s (324 k-points, light settings) to 48 s (300 k-points, spin-polarised, light settings) on 4 vCPUs (Intel Xeon), summing to 5.8 min.", "r²SCAN single point, 2 runs (12 atoms, spin-polarised, light settings): 11 s (150 k-points) and 18 s (162 k-points) on 16 vCPUs (Intel Xeon).", "r²SCAN relaxation (6 atoms, 360 k-points, 7 steps): 15 s on 16 vCPUs (Intel Xeon).", "r²SCAN single point with band energies (6 atoms, 392 k-points, bands at 516 k-points): 16 s on 16 vCPUs (Intel Xeon).", "Together these used 40 vCPU-minutes."]}}